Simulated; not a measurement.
{"formula": "Ba5Re3O15F", "space_group": "P6_3cm", "property": "Bader charges", "method": {"name": "r²SCAN, with Bader's analysis of the density", "program": "our DFT code", "known_error": "In our tests on over 100 crystals, our DFT code's and VASP's mean charges of an element differed by 0.01 e in the median, and by about 0.3 e at most, in perchlorates, where our DFT code's match a calculation with all the electrons."}, "notes": ["Sites are numbered by element in the order of the structure's list, and are given only where an element's atoms differ by 0.05 e or more.", "A Bader charge is not an oxidation state: in a salt it's usually smaller, and in an alloy it also counts how the atoms share the space.", "Our own script averages the atoms' charges, and gives any maximum of the density on a bond between two like atoms of a non-metal or metalloid to those atoms.", "The values leave out spin–orbit coupling.", "The remaining notes are on the crystal's structure and ground state.", "The gap in r²SCAN is typically 20 to 30% too narrow, by our tests."], "structure": {"cell": {"a": 10.823, "c": 7.925}, "sites": [["Ba", "4b", "1/3", "2/3", 0], ["Ba", "6c", 0.255, 0, 0.2382], ["Re", "6c", 0.389, 0, 0.7946], ["O", "6c", 0.2899, 0, 0.6212], ["O", "12d", 0.132, 0.5558, 0.2544], ["O", "12d", 0.1324, 0.3867, 0.9355], ["F", "2a", 0, 0, 0.261]], "relaxed_in": "r²SCAN", "starting_structure": "a calculated one from the Open Quantum Materials Database"}, "values": {"mean_charges_e": {"Ba": 1.68, "Re": 2.97, "O": -1.1, "F": -0.87}, "charges_of_unlike_sites_e": {"O1": -0.98, "O2": -1.13, "O3": -1.12}, "mean_basin_volumes_Å3": {"Ba": 23.9, "Re": 10.5, "O": 15.1, "F": 21.7}}, "ground_state": {"method": "r²SCAN", "program": "our DFT code", "energy_above_hull_meV_per_atom": 0, "magnetic_order": "none"}, "run_times": {"this_property": ["Our DFT code, r²SCAN single point with Bader charges (48 atoms, 80 k-points): 46 s on 16 vCPUs (AMD EPYC)."]}}